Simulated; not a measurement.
{"formula": "HgIn2S4", "space_group": "Fd-3m", "property": "an insulator's quasiparticle gap, as photoemission measures it", "method": {"name": "G₀W₀, starting from the crystal as relaxed in r²SCAN", "program": "dft", "settings": {"start": "PBE"}, "as_run": ["G₀W₀ from PBE, by the DFT code, on the structure that r²SCAN relaxed in the DFT code, with the screening's full dependence on frequency and without spin–orbit coupling or phonons."], "by_quantity": ["band gap, least direct gap: G₀W₀ from PBE"], "in_general": "One step of many-body perturbation theory corrects a starting functional's band edges for screened exchange and correlation. Excitons, phonons and spin–orbit coupling, which usually lower absorption edges, are left out. Started from r²SCAN it averaged 0.1 eV above 24 simple solids' measured gaps, and started from HSE06 0.3, scattering by 0.2. From r²SCAN, shallow filled d levels left gaps too narrow, by 1.4 eV in CuCl and 0.5 in ZnO, probably partly because our basis is incomplete. The DFT code calculates the quasiparticle levels. Our own scripts extrapolate them in plane waves and k-points, interpolate the corrections onto the crystal's denser bands, and for heavy atoms may estimate spin–orbit coupling from its effect in r²SCAN.", "caveats": ["One step of GW depends on its start. From PBE it usually leaves gaps too narrow, most with shallow filled d levels, or where it more than doubles PBE's gap."]}, "notes": ["G₀W₀ from PBE, by the DFT code, on the structure that r²SCAN relaxed in the DFT code, with the screening's full dependence on frequency and without spin–orbit coupling or phonons."], "values": {"band_gap_by_G₀W₀_from_PBE_in_eV": 1.18, "least_direct_gap_by_G₀W₀_from_PBE_in_eV": 1.42, "excess_of_the_least_direct_gap_over_the_band_gap_by_G₀W₀_from_PBE_in_eV": 0.24}, "structure": {"origin_choice": 2, "cell": {"a": 10.943}, "sites": [["Hg", "8a", 0.125, 0.125, 0.125], ["In", "16d", 0.5, 0.5, 0.5], ["S", "32e", 0.2601, 0.2601, 0.2601]], "relaxed_in": "r²SCAN", "starting_structure": "a measured one from the Crystallography Open Database"}, "notes_on_the_results": {"notes": ["Band gap by G₀W₀: 1.18 eV, indirect, from a point near k = (0.56, 0.56, 0) to Γ. The least direct gap is 1.42 eV, at Γ. Here k is in the reciprocal axes of the conventional cell.", "In PBE, G₀W₀'s two edge states lie 0.47 eV apart. With bare exact exchange in place of PBE's exchange and correlation they would lie 6.4 eV apart, so screening takes back 5.3 eV. The quasiparticles' weights Z are 0.72 at the top and 0.77 at the bottom.", "Convergence: 64 k-points, with the screening and the empty bands cut off at 100 eV, give an unconverged 1.11 eV. Extrapolating the mesh, from 27 and 64 points, changes that by +0.06 eV. Extrapolating the basis, by runs with harder PAW files and cutoffs of up to 260 eV on a coarser mesh, and by a remainder that is fitted to higher cutoffs in small cells, changes it by +0.02 eV. The numerical error is about ±0.07 eV, mostly from the k-mesh.", "Spin–orbit coupling changes r²SCAN's gap by under 0.02 eV."], "on_the_method": {"caveats": ["The numerical error is about ±0.07 eV, mostly from the k-mesh."], "uncertainty_of_the_calculation": {"band gap": "0.07 eV"}}}, "run_times": {"this_calculation": ["G₀W₀@PBE quasiparticle energies with their ground state, 5 runs (14 atoms): from 44 s (1 k-point, 814 bands, 100 eV screening cutoff) to 7.3 min (3×3×3 k-mesh, 814 bands, 100 eV screening cutoff) on 4 vCPUs (Intel Xeon), summing to 17 min.", "G₀W₀@PBE quasiparticle energies with their ground state, 2 runs (14 atoms): 3.6 min (1 k-point, 3,205 bands, 260 eV screening cutoff) and 8.1 min (4×4×4 k-mesh, 814 bands, 100 eV screening cutoff) on 16 vCPUs (Intel Xeon).", "r²SCAN single point with band energies, 3 runs (14 atoms, 4×4×4 k-mesh): from 12 s (bands at 4 k-points) to 12 s (bands at 2 k-points) on 4 vCPUs (Intel Xeon), summing to 36 s.", "r²SCAN+SOC single point with band energies (14 atoms, 4×4×4 k-mesh, with a search for the band edges over many further k-points): 11 s on 16 vCPUs (AMD EPYC).", "Together these used 4.3 vCPU-hours."]}}